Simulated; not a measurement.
{"formula": "Cu2Ga2TeSe3", "space_group": "C2", "property": "surface energy and band edges", "of": {"face": "(1 1 0)", "terminations": ["Te, with Ga at 0.74 Å beneath it as cut", "Cu, with Se at 0.60 Å beneath it as cut"]}, "method": {"name": "r²SCAN on a slab, with HSE06 for the band edges that are marked so", "program": "dft", "known_error": "In our tests on ten faces, ionisation energies were on average 0.4 eV off in HSE06 and 0.8 in r²SCAN, and up to 1.1 and 1.7 too low (MgO), and seven faces' affinities 0.3 and 0.4 eV off on average, and up to 0.9 and 1.2; the surface energy is untested."}, "notes": ["The cut breaks 5.5 Cu–Te (2.55 Å), 2.8 Cu–Se (2.42 Å) and 2.8 Ga–Se (2.46 Å) bonds per nm², for the two new faces together.", "The slab's two sides differ, so its energy and stress are their means, and any pair of numbers is in the order of the terminations.", "The slab is bare and stoichiometric. A learned potential (PET-OMat) chose its cut and starting positions, from which r²SCAN relaxed it, with its middle held. A reconstruction may have been missed.", "The values leave out spin–orbit coupling.", "The remaining notes are on the crystal's structure and ground state.", "r²SCAN puts Cu's and Ag's filled d levels too high, so such a compound's gap is typically 0.6 to 1.1 eV too narrow, and can close."], "caution": "Some of these results are doubtful; see the notes after them.", "values": {"mean_surface_energy_J_per_m2": 0.44, "ionisation_energy_eV": [4.86, 5.06], "electron_affinity_eV": [4.29, 4.49], "ionisation_energy_hse06_eV": [5.34, 5.57], "electron_affinity_hse06_eV": [4.04, 4.27], "mean_tensile_surface_stress_averaged_over_directions_N_per_m": 0.2, "outer_atoms_move_out_from_slab_middle_A": [{"Te": 0.07}, {"Cu": -0.99}]}, "structure": {"cell": {"a": 12.648, "b": 5.708, "c": 5.725, "beta": 116.41}, "sites": [["Cu", "4c", 0.1316, 0, 0.8688], ["Ga", "4c", 0.1282, 0.5232, 0.388], ["Te", "2a", 0, 0.2506, 0], ["Se", "2b", 0, 0.7701, 0.5], ["Se", "4c", 0.2498, 0.2641, 0.7513]], "relaxed_in": "r²SCAN", "starting_structure": "a calculated one from the Open Quantum Materials Database", "slab": {"atoms": 32, "thickness_A": 20.4, "surface_cell": {"a": 5.72, "b": 6.94, "gamma": 113.9}}}, "ground_state": {"method": "r²SCAN", "program": "dft", "energy_above_hull_meV_per_atom": 14, "magnetic_order": "none"}, "notes_on_the_results": {"notes": ["Relaxing moves Cu atoms by up to 1.1 Å, so the values are of a face that has rearranged, and may no longer end as it was cut.", "Another cut of this face gives 0.46 J/m², as the mean of its two sides."]}, "run_times": {"this_property": ["The learned potential PET-OMat, first guess at the structure, which DFT may not use (8 atoms): 10 s on 4 vCPUs (AMD EPYC).", "The learned potential PET-OMat, screening and relaxations of candidate slabs, 3 runs (at most 128 atoms): from 47 s (1 face) to 6.5 min (15 faces) on 16 vCPUs, summing to 8.2 min.", "r²SCAN single point, 15 runs (25 k-points, cell with vacuum): from 36 s (24 atoms) to 82 s (40 atoms) on 16 vCPUs (AMD EPYC), summing to 14 min.", "r²SCAN single point, 8 runs: from 23 s (8 atoms, 175 k-points) to 62 s (24 atoms, 9 k-points, cell with vacuum) on 4 vCPUs (AMD EPYC), summing to 6.5 min.", "r²SCAN relaxation in a fixed cell, 10 runs (16 k-points, cell with vacuum): from 38 s (32 atoms, 4 steps) to 2.4 min (40 atoms, 6 steps) on 16 vCPUs (AMD EPYC), summing to 9.6 min.", "r²SCAN single point with band energies, 5 runs (25 k-points, cell with vacuum): from 80 s (32 atoms, bands at 29 k-points) to 2.5 min (40 atoms, bands at 20 k-points) on 16 vCPUs (AMD EPYC), summing to 8.9 min.", "r²SCAN single point with band energies, 2 runs (8 atoms, bands at 1 k-point): 12 s (75 k-points) and 19 s (5×5×5 k-mesh) on 4 vCPUs (AMD EPYC).", "HSE06 single point (8 atoms, 75 k-points): 22 s on 16 vCPUs (AMD EPYC).", "HSE06 single point, 5 runs (24 atoms, 9 k-points, cell with vacuum): 7.2 to 13 min each on 16 vCPUs (AMD EPYC), summing to 49 min.", "Together these used 25 vCPU-hours.", "These runs were for 5 cuts of its faces together."]}}